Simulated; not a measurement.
{"formula": "TiRhPdCu", "space_group": "Pmmm", "property": "plasma frequency and Fermi velocity", "method": {"name": "r²SCAN", "program": "The DFT code and BoltzTraP2 26.3.1", "known_error": "In our tests on 28 metals, its plasma frequencies missed the measured ones by 13% in the median and were mostly too high, most of all in the magnets Fe and FeSn, at 1.7 and 2.6 times the measured."}, "notes": ["BoltzTraP2 interpolated the bands from 588 irreducible k-points. The sums over the Fermi surface are at 300 K, without spin–orbit coupling. The plasma frequency is Drude's, unscreened. All electrons are taken to have one mean free path λ, which isn't calculated. Correlations that make electrons heavier are left out."], "values": {"plasma_frequency_eV": 2.74, "rms_fermi_velocity_1e5_m_per_s": 4.57, "resistivity_times_mean_free_path_1e-16_ohm_m2": 33.7, "lowest_plasma_frequency_eV": 2.43, "highest_plasma_frequency_eV": 3.08, "resistivity_times_mean_free_path_along_best_axis_1e-16_ohm_m2": 28.4, "resistivity_times_mean_free_path_along_worst_axis_1e-16_ohm_m2": 38.0}, "structure": {"cell": {"a": 3.496, "b": 3.842, "c": 4.078}, "sites": [["Ti", "1a", 0, 0, 0], ["Rh", "1f", 0.5, 0.5, 0], ["Pd", "1d", 0.5, 0, 0.5], ["Cu", "1g", 0, 0.5, 0.5]], "relaxed_in": "r²SCAN", "starting_structure": "a calculated one from the Alexandria database"}, "ground_state": {"method": "r²SCAN", "program": "dft", "energy_above_hull_meV_per_atom": 1, "magnetic_order": "none"}, "notes_on_the_results": {"notes": ["The plasma frequency is 3.08 eV along c, 2.68 along b and 2.43 along a, with a root mean square of 2.74. On their own k-mesh, these sums have 0.19 states per eV and atom at the Fermi level.", "The resistivity times λ is 28.4 × 10⁻¹⁶ Ω m² along c, 36.4 along b and 38.0 along a, with a harmonic mean of 33.7."]}, "run_times": {"this_property": ["r²SCAN single point with band energies, 3 runs (4 atoms, 784 k-points): from 11 s (bands at 225 k-points) to 15 s (bands at 320 k-points) on 4 vCPUs (AMD EPYC), summing to 40 s.", "BoltzTraP2, band interpolation and Boltzmann transport, 2 runs (4 atoms, 5 bands): 8 s (225 irreducible k-points) and 9 s (588 irreducible k-points) on 4 vCPUs (AMD EPYC).", "Together these used 3.8 vCPU-minutes."]}}